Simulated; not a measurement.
{"formula": "CaMg2Rh", "space_group": "Pnma", "property": "relaxed structure and formation energy", "method": {"name": "r²SCAN", "program": "dft", "known_error": "On alloys and other crystals with few anions or none in our tests, it missed measured formation enthalpies by 0.05 eV per atom and volumes by 1.5% on average. Its competing phases and elements may have used one too. Put on one zero, their energies agreed within 0.13 meV per atom in nine of ten, but about one magnetic run in fifty ended in another state."}, "notes": ["A learned potential took the relaxation's first steps, and DFT finished it. No distortion of lower symmetry was looked for, except any that an order of spins or orbitals brings, so the crystal may be unstable against one.", "The hull is built from a list of measured and predicted phases of these elements, in the same method. Most of those were relaxed by a learned potential and then loosely by DFT, which in a few left the potential's cell as it was.", "In our tests the cohesive energies of 22 transition metals missed by 0.4 eV per atom on average, and a compound carries its elements' errors in proportion.", "The states at the Fermi level are averaged over about 0.1 eV.", "The formation energy is relative to fcc Ca, hcp Mg and fcc Rh."], "structure": {"cell": {"a": 7.838, "b": 7.835, "c": 5.68}, "sites": [["Ca", "4c", 0.0343, 0.25, 0.0973], ["Mg", "8d", 0.1652, 0.0578, 0.6043], ["Rh", "4c", 0.3728, 0.25, 0.8809]], "relaxed_in": "r²SCAN", "before_relaxation": {"source": "a calculated one from the Materials Cloud three-dimensional crystals database, as copied in the data set Massive Atomic Diversity", "space_group": "Pnma", "cell": {"a": 7.777, "b": 7.84, "c": 5.6}, "sites": [["Ca", "4c", 0.0332, 0.25, 0.0977], ["Mg", "8d", 0.1663, 0.0577, 0.6058], ["Rh", "4c", 0.3734, 0.25, 0.8856]]}}, "values": {"formation_energy_eV_per_atom": -0.385, "energy_above_hull_meV_per_atom": 0, "cohesive_energy_eV_per_atom": 3.12, "band_gap_eV": 0.0, "states_at_fermi_level_per_eV_per_atom": 0.45, "unenhanced_sommerfeld_coefficient_mJ_per_K2_per_mol_of_atoms": 1.07, "density_g_per_cm3": 3.65, "volume_Å3_per_atom": 21.8, "magnetic_order": "none", "dimensions_of_bonding": 3, "is_polar": false, "nearest_neighbours_Å": {"Mg–Rh": 2.72, "Ca–Rh": 2.92}, "neighbours": {"Ca": "3 Rh (1 at 2.92, 1 at 3.00 and 1 at 3.22 Å) and 10 Mg at 3.34 to 3.46 Å", "Mg": "3 Rh (1 at 2.72 and 2 at 2.74 Å), 4 Mg (1 at 2.99, 1 at 3.01 and 2 at 3.26 Å) and 5 Ca at 3.34 to 3.46 Å [distorted anticuboctahedron]", "Rh": "6 Mg (2 at 2.72 and 4 at 2.74 Å) and 3 Ca (1 at 2.92, 1 at 3.00 and 1 at 3.22 Å)"}, "lowest_mixture_of_other_formulas": [{"formula": "Ca2Mg3Rh2", "space_group": "C2/m", "share_of_atoms": 0.656, "formation_energy_eV_per_atom": -0.384, "structure_is_from": "OQMD"}, {"formula": "Ca3Mg12Rh4", "space_group": "P6_3/mmc", "share_of_atoms": 0.297, "formation_energy_eV_per_atom": -0.321, "structure_is_by_analogy": true}, {"formula": "CaMg2", "space_group": "P6_3/mmc", "share_of_atoms": 0.047, "formation_energy_eV_per_atom": -0.131, "structure_is_from": "the Materials Project"}], "energy_above_that_mixture_meV_per_atom": -31}, "notes_on_the_results": {"notes": ["Another structure of this formula, one from Alexandria in space group Pnma too but with its atoms arranged differently, lies 10 meV per atom above the crystal.", "The relaxed crystal is itself among the listed phases, one built by analogy with a form of CaRhGa₂.", "No lower state came from starting with parallel or opposed spins."]}, "run_times": {"relaxation_and_ground_state": ["r²SCAN single point, 3 runs (16 atoms): from 15 s (120 k-points, light settings) to 39 s (24 k-points, spin-polarised) on 4 vCPUs (AMD EPYC), summing to 74 s.", "r²SCAN single point, 8 runs: from 11 s (16 atoms, 250 k-points) to 25 s (32 atoms, 64 k-points, spin-polarised, light settings) on 16 vCPUs (AMD EPYC), summing to 2.3 min.", "r²SCAN relaxation, 2 runs (16 atoms): 11 s (120 k-points, 4 steps) and 22 s (250 k-points, 5 steps) on 16 vCPUs (AMD EPYC).", "r²SCAN single point with band energies (16 atoms, 128 k-points, bands at 142 k-points): 21 s on 16 vCPUs (AMD EPYC).", "Together these used 56 vCPU-minutes."]}}